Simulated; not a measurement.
{"formula": "Ag3MnSc3S8", "space_group": "R-3m", "property": "orbital make-up of the electronic states", "method": {"name": "r²SCAN, with Löwdin's projections of the states", "program": "our DFT code", "known_error": "In our tests on 61 crystals, our DFT code and VASP agreed within 0.05 eV on a centre and 1 point on a share nine times in ten, but another choice of orbitals often changes a share by 10 to 60% of itself, and typically moves a centre by 0.1 eV, or by 0.3 for an early metal's d and 0.7 for a metal's p."}, "notes": ["Our DFT code projects the states on free atoms' orbitals, made orthogonal by Löwdin's method, and our own script averages over energy, so counts and shares are approximate.", "A shell's centre is the mean energy of the middle 80% of its filled states, over all its element's atoms, and its marks are the means around their 10% and 90% points. Its count includes its share of the bonds, so a formally empty shell has one too.", "Energies are from the valence-band top, and states are counted down to −12 eV, or −17 for Sc 3d and S 3p. A shell may have gaps between its marks, so its centre is a mean and needn't be a level. Weight in a distant band can pull a mark far out, and the centre too.", "The shares of the highest filled and the lowest empty state are means over any states that are degenerate with them. Those within 0.3 eV can differ, since a flatter band nearby can outweigh that state.", "The rest of the states lies in shells that aren't named, such as most elements' outer s, or in no orbital, as between the atoms. Most metals' empty p shells aren't projected on, so their neighbours' counts and shares take in part of that weight.", "The d shell of Sc is wide enough to take in part of the neighbours' states, so its weight in the filled states can be too high.", "The remaining notes are on the crystal's structure and ground state.", "r²SCAN can choose the wrong magnetic order, or give one to a crystal that really has none."], "caution": "The crystal's structure or ground state is in some doubt; see the notes after the results.", "structure": {"cell": {"a": 7.359, "c": 19.335}, "sites": [["Ag", "9d", 0.5, 0, 0.5], ["Mn", "3a", 0, 0, 0], ["Sc", "9e", 0.5, 0, 0], ["S", "6c", 0, 0, 0.2596], ["S", "18h", 0.1547, 0.8453, 0.071]], "relaxed_in": "r²SCAN", "starting_structure": "a calculated one from the Alexandria database"}, "values": {"filled_shells": {"Ag 4d": {"electrons_per_atom": 9.9, "centre_eV": -2.88, "lower_mark_eV": -4.1, "upper_mark_eV": -1.2}, "Mn 3d": {"electrons_per_atom": 5.2, "centre_eV": -3.61, "lower_mark_eV": -4.9, "upper_mark_eV": -2.2}, "Sc 3d": {"electrons_per_atom": 1.6, "centre_eV": null, "lower_mark_eV": null, "upper_mark_eV": -0.8}, "S 3p": {"electrons_per_atom": 4.8, "centre_eV": -2.87, "lower_mark_eV": -4.7, "upper_mark_eV": -0.7}}, "shares_within_0.3_eV_of_the_valence_band_top_percent": {"S 3p": 69, "Ag 4d": 21, "Sc 3d": 3, "Mn 3d": 3, "the rest": 3}, "shares_within_0.3_eV_of_the_conduction_band_bottom_percent": {"S 3p": 54, "Mn 3d": 30, "Sc 3d": 9, "Ag 4d": 2, "the rest": 5}, "shares_of_the_highest_filled_state_percent": {"S 3p": 82, "Ag 4d": 16, "the rest": 2}, "shares_of_the_lowest_empty_state_percent": {"S 3p": 51, "Mn 3d": 32, "Sc 3d": 10, "Ag 4d": 2, "the rest": 6}}, "ground_state": {"method": "r²SCAN", "program": "our DFT code", "energy_above_hull_meV_per_atom": 54, "magnetic_order": "antiferromagnetic"}, "notes_on_the_results": {"notes": ["Part of Sc 3d lies far down, among the s bands, which pull its lower mark down to −9.9 eV, and can pull its centre too, which comes out at −3.20 eV, so neither is given as a value.", "The remaining notes are on the crystal's structure and ground state.", "Without a U, the gap in r²SCAN of a compound with moments on an open d shell can be several times too narrow."]}, "run_times": {"this_property": ["Our DFT code, r²SCAN single point with density of states (30 atoms, 5×5×5 k-mesh, 9×9×9 k-mesh for the density of states, spin-polarised): 1.9 min on 16 vCPUs (AMD EPYC)."]}}